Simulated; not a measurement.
{"formula": "ScRh2Sb2", "space_group": "Pmmn", "property": "plasma frequency and Fermi velocity", "method": {"name": "r²SCAN", "program": "The DFT code and BoltzTraP2 26.3.1", "known_error": "In our tests on 28 metals, its plasma frequencies missed the measured ones by 13% in the median and were mostly too high, most of all in the magnets Fe and FeSn, at 1.7 and 2.6 times the measured."}, "notes": ["BoltzTraP2 interpolated the bands from 3248 irreducible k-points. The sums over the Fermi surface are at 300 K, without spin–orbit coupling. The plasma frequency is Drude's, unscreened. All electrons are taken to have one mean free path λ, which isn't calculated. Correlations that make electrons heavier are left out."], "structure": {"origin_choice": 2, "cell": {"a": 4.262, "b": 4.587, "c": 10.022}, "sites": [["Sc", "2a", 0.25, 0.25, 0.1784], ["Rh", "2b", 0.25, 0.75, 0.3419], ["Rh", "2b", 0.25, 0.75, 0.972], ["Sb", "2a", 0.25, 0.25, 0.4858], ["Sb", "2a", 0.25, 0.25, 0.8309]], "relaxed_in": "r²SCAN", "starting_structure": "a calculated one from the Alexandria database"}, "values": {"plasma_frequency_eV": 3.29, "rms_fermi_velocity_1e5_m_per_s": 4.05, "resistivity_times_mean_free_path_1e-16_ohm_m2": 19.5, "lowest_plasma_frequency_eV": 2.12, "highest_plasma_frequency_eV": 4.11, "resistivity_times_mean_free_path_along_best_axis_1e-16_ohm_m2": 11.9, "resistivity_times_mean_free_path_along_worst_axis_1e-16_ohm_m2": 47.7}, "ground_state": {"method": "r²SCAN", "program": "dft", "energy_above_hull_meV_per_atom": 96, "magnetic_order": "none"}, "notes_on_the_results": {"notes": ["The plasma frequency is 4.11 eV along b, 3.34 along a and 2.12 along c, with a root mean square of 3.29. On their own k-mesh, these sums have 0.50 states per eV and atom at the Fermi level.", "The resistivity times λ is 11.9 × 10⁻¹⁶ Ω m² along b, 20.5 along a and 47.7 along c, with a harmonic mean of 19.5."]}, "run_times": {"this_property": ["r²SCAN single point with band energies, 11 runs (10 atoms, 252 k-points): from 10 s (bands at 82 k-points) to 33 s (bands at 1,210 k-points) on 16 vCPUs (AMD EPYC), summing to 3.8 min.", "BoltzTraP2, band interpolation and Boltzmann transport, 4 runs (10 atoms, 5 bands): from 3 s (82 irreducible k-points) to 10 s (1,210 irreducible k-points) on 4 vCPUs (Intel Xeon), summing to 20 s.", "BoltzTraP2, band interpolation and Boltzmann transport (10 atoms, 5 bands, 3,248 irreducible k-points): 42 s on 32 vCPUs (AMD EPYC).", "Together these used 85 vCPU-minutes."]}}